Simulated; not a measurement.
{"formula": "Nb4NiC2", "space_group": "Cmcm", "property": "electric field gradients and quadrupole couplings", "method": {"name": "r²SCAN", "program": "our DFT code", "known_error": "In our tests on 74 crystals, 83 quadrupole couplings of various elements lay typically 10% from the measured ones, and within 25% four times in five, though small ones can be far off."}, "notes": ["The gradients are for atoms at rest. Vzz is the tensor's principal value of largest size. A coupling is the size of eQVzz/h, for the isotope's tabulated quadrupole moment Q (Stone, IAEA, INDC(NDS)-0833, 2021). A site's number counts its element's sites in the structure's order.", "The gradient at Ni is less sure than the known error says. In our repeats of gradients over 0.3 × 10²¹ V/m² that passed our other checks, our DFT code's and VASP's sizes differed by over a quarter at 17 of 48 sites of Ni and 12 of 44 of Ir, against 4% of all others."], "caution": "Some of these results are doubtful; see the notes after them.", "values": {"sites": {"Nb1": {"Vzz_1e21_V_per_m2": 8.36, "asymmetry": 0.23, "Vzz_axis": "at 83° to its shortest bond (to C)", "isotope": "93Nb", "quadrupole_coupling_size_MHz": 64.7, "highest_NQR_line_MHz": 10.7}, "Nb2": {"Vzz_1e21_V_per_m2": -8.27, "asymmetry": 0.07, "Vzz_axis": "along c", "isotope": "93Nb", "quadrupole_coupling_size_MHz": 64.0, "highest_NQR_line_MHz": 10.7}, "Nb3": {"Vzz_1e21_V_per_m2": -3.48, "asymmetry": 0.73, "Vzz_axis": "along c", "isotope": "93Nb", "quadrupole_coupling_size_MHz": 27.0, "highest_NQR_line_MHz": 4.29}, "Ni": {"Vzz_1e21_V_per_m2": -5.07, "asymmetry": 0.58, "isotope": "61Ni", "quadrupole_coupling_size_MHz": 19.8, "highest_NQR_line_MHz": 10.5}, "C": {"Vzz_1e21_V_per_m2": -0.39, "asymmetry": 0.01}}}, "structure": {"cell": {"a": 3.214, "b": 10.491, "c": 11.159}, "sites": [["Nb", "4a", 0, 0, 0], ["Nb", "4c", 0, 0.4285, 0.25], ["Nb", "8f", 0, 0.2659, 0.609], ["Ni", "4c", 0, 0.1104, 0.25], ["C", "8f", 0, 0.3648, 0.0633]], "relaxed_in": "r²SCAN", "starting_structure": "a calculated one from the Alexandria database"}, "ground_state": {"method": "r²SCAN", "program": "our DFT code", "energy_above_hull_meV_per_atom": 21, "magnetic_order": "none"}, "notes_on_the_results": {"notes": ["By Löwdin's projections, Nb1's d orbitals hold 4.06 electrons, and dxy + dx²−y² − (dxz + dyz)/2 − dz² is −0.14, with z along the axis of Vzz; Nb2's d orbitals hold 4.19 electrons, and dxy + dx²−y² − (dxz + dyz)/2 − dz² is +0.10, with z along the axis of Vzz; Nb3's d orbitals hold 4.14 electrons, and dxy + dx²−y² − (dxz + dyz)/2 − dz² is −0.07, with z along the axis of Vzz. These counts move charge from anions to cations, so they compare only between sites with like neighbours, and to about 0.03 electron. A positive imbalance makes Vzz more positive, but uneven p orbitals, which aren't counted, often outweigh it.", "At Ni and C, a coarser mesh of k-points may change the gradient by up to a quarter, or by 0.04 × 10²¹ V/m² where it is small."]}, "run_times": {"this_property": ["Our DFT code, r²SCAN single point with electric field gradients, 2 runs (14 atoms): 11 s (960 k-points) and 13 s (450 k-points) on 16 vCPUs (AMD EPYC).", "Our DFT code, r²SCAN single point (14 atoms, 450 k-points): 15 s on 16 vCPUs (AMD EPYC).", "Together these used 10 vCPU-minutes."]}}